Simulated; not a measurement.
{"formula": "Ti2Ta3Rh", "space_group": "C2/m", "property": "Bader charges", "method": {"name": "r²SCAN, with Bader's analysis of the density", "program": "our DFT code", "known_error": "In our tests on over 100 crystals, our DFT code's and VASP's mean charges of an element differed by 0.01 e in the median, and by about 0.3 e at most, in perchlorates, where our DFT code's match a calculation with all the electrons."}, "notes": ["Sites are numbered by element in the order of the structure's list, and are given only where an element's atoms differ by 0.05 e or more.", "A Bader charge is not an oxidation state: in a salt it's usually smaller, and in an alloy it also counts how the atoms share the space.", "Our own script averages the atoms' charges, and gives any maximum of the density on a bond between two like atoms of a non-metal or metalloid to those atoms.", "Electrons between the atoms, as in an electride, count as an atom's unless the density has a maximum there.", "The values leave out spin–orbit coupling."], "structure": {"cell": {"a": 10.257, "b": 3.217, "c": 12.96, "beta": 110.31}, "sites": [["Ti", "4i", 0.0049, 0, 0.1313], ["Ti", "4i", 0.3292, 0, 0.4526], ["Ta", "4i", 0.0057, 0, 0.3754], ["Ta", "4i", 0.3303, 0, 0.2118], ["Ta", "4i", 0.3329, 0, 0.9594], ["Rh", "4i", 0.3334, 0, 0.7053]], "relaxed_in": "r²SCAN", "starting_structure": "a calculated one from the Alexandria database"}, "values": {"mean_charges_e": {"Ti": 1.08, "Ta": -0.19, "Rh": -1.58}, "charges_of_unlike_sites_e": {"Ti1": 1.11, "Ti2": 1.05, "Ta1": -0.23, "Ta2": 0.06, "Ta3": -0.41}, "mean_basin_volumes_Å3": {"Ti": 11.1, "Ta": 19.1, "Rh": 20.9}}, "ground_state": {"method": "r²SCAN", "program": "our DFT code", "energy_above_hull_meV_per_atom": 91, "magnetic_order": "none"}, "run_times": {"this_property": ["Our DFT code, r²SCAN single point with Bader charges (12 atoms, 432 k-points): 41 s on 16 vCPUs (Intel Xeon)."]}}